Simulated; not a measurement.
{"step": "Al(C2H5)2Br* → Al(C2H5)2* + Br*", "face": "Al₃Sc(111)", "about": "Part of a network of reactions for the thermal atomic layer deposition of Al3Sc on itself. The slab was cut from the crystal at rev-vdW-DF2's lattice (a = 4.094 Å), and is 7.3 Å thick, with its lowest 50% of atoms held and Al and Sc outermost. In rev-vdW-DF2 it had the lowest surface energy of 9 endings of 5 low-index faces that aren't polar, each in its smallest cell, at chemical potentials midway between those of the film's equilibria with its two neighbouring solids. In rev-vdW-DF2's tests of this slab with Cl, CO and an adatom, a finer k-mesh than the energies' moved an energy of adsorption by up to 0.03 eV (2.3%), a wider cell (where the site was the same) by 0.04 eV (2.8%), and more held layers by 0.11 eV (7.6%), where the percentages are of those energies' mean size.", "method": "Plane-wave PAW DFT in our DFT code. rev-vdW-DF2 made the structures and vibrations, from starts that learned potentials proposed, and r²SCAN+rVV10, optB88-vdW and RPBE are single points on those structures. optB88-vdW is close kin to rev-vdW-DF2, so their agreement shows little, and RPBE has no dispersion, so it binds large fragments too weakly. A star marks what is adsorbed. Each fragment is alone in its cell on a clean face, where a film that grows is crowded and rough. Energies are electronic, with no zero-point energy unless they say so. The slab is Al48Sc16, with its lowest 32 atoms held, in a cell of 1.16 nm² by 25 Å, with a dipole correction. Its k-mesh is 2×2 shifted for structures and 3×3 shifted for energies, which are extrapolated from a Gaussian smearing of 0.2 eV. Each energy had a search for lower electronic states. rev-vdW-DF2's also tested for a magnet, and the other methods have spin only where it found one. Wavenumbers are with the slab held still, so by the reduced mass the stretch of a bond to one of its atoms is too low, by up to about half where that atom is much the lighter. Reactants and products are each at their lowest found, and apart, from runs that aren't among those timed here. Free molecules and solids were relaxed in rev-vdW-DF2 too, in cells and meshes of their own, and each method has one cutoff for them and the slab. Atoms count as bonded within 1.22 times the sum of their covalent radii plus 0.1 Å, and hollows of different stacking aren't told apart.", "search": "The learned potential PET-MAD began 18 scans and 40 guesses with the bonds half made, and refined the lowest, which it also tried at 24 other places. Another learned potential climbed from 32 copies of the lowest tops. DFT tried 4 of the lowest paths, and a lower one may exist. Moves between sites and conformers are taken to be faster than the step. One calculator jumped between all these structures, which is the likely cause of any warning on its trajectory's energy.", "known_errors": ["Against 15 barriers of small molecules on Ru, Rh, Ir and NiAl, derived from measurements (three are those of functionals that match molecular beams, one of them RPBE), the mean absolute error was 0.41 eV (46% of the mean size) in rev-vdW-DF2, 0.50 (55%) in r²SCAN+rVV10, 0.35 (39%) in optB88-vdW and 0.16 (18%) in RPBE. On average rev-vdW-DF2 put the 7 from the gas 0.56 eV (77%) too low, the 5 splittings on the surface 0.29 eV (31%) too low and the 3 recombinations 0.28 eV (22%) too high. In rev-vdW-DF2, 29 differences between them of over 0.2 eV (0.87 on average) were 58% off, and 86% had the right sign. So rev-vdW-DF2 missed our pass mark (0.2 eV and 25%, with differences under 50% off and 85% right in sign). RPBE met it. Trends between faces are barely tested. No measured case had a halogen, a precursor or a large ligand, or was on Mo or a silicide.", "In all 26 whole reactions that were checked against tabulated enthalpies (of metal halides, carbonyls and RuO₄), all four methods put the way from the gaseous precursor to the film too far uphill, by a mean 1.6 to 1.9 eV a molecule (47% to 57% of the mean size). Their spread doesn't show this error, and how it's shared among the steps is unknown.", "A random 162 steps were searched again on PET-MAD alone, about three times as hard and from another seed. In rev-vdW-DF2 its top was over 0.1 eV lower (about 14% of a typical barrier) in 24, and that much higher in 11. Only 10 of the lower ones were converged saddles that lead to the products, and those were at most 0.5 eV lower.", "As a test of the program alone, VASP made r²SCAN+rVV10 single points on the same structures for 1099 steps of smaller fragments without spin. Its barriers differed from our DFT code's by a mean 0.004 eV (0.6% of their mean size), and by at most 0.03."], "outcome": "In DFT a rough band between a minimum of the reactants and one of the products showed no saddle above both, so the top is the highest minimum on it.", "top_above_the_reactants_eV": {"rev-vdW-DF2": -0.05, "r²SCAN+rVV10": -0.06, "optB88-vdW": -0.01, "RPBE": 0.01, "range": "0.07 eV, of values near zero (0.05 eV without RPBE)"}, "top_above_the_free_molecule_eV": {"rev-vdW-DF2": -1.78, "r²SCAN+rVV10": -1.84, "optB88-vdW": -1.81, "RPBE": -0.51, "range": "1.33 eV, 90% of their mean size (0.06 eV without RPBE)", "signs": "agree"}, "reaction_energy_eV": {"rev-vdW-DF2": -0.16, "r²SCAN+rVV10": -0.2, "optB88-vdW": -0.11, "RPBE": -0.19, "range": "0.09 eV, 55% of their mean size (0.09 eV without RPBE)", "signs": "agree"}, "rates": {"about": "By transition-state theory, at kT/h over the highest in free energy of the top and the two sides, with no tunnelling, diffusion or count of equivalent paths. Where two fragments meet, a constant is per site, and is to be multiplied by both coverages. The adsorbate's atoms vibrate harmonically on a rigid slab, with imaginary modes and those under 50 cm⁻¹ raised to that, which understates the entropy of what is loosely bound.", "°C": [200, 300, 400], "forward": {"rev-vdW-DF2_zero_point_change_to_the_top_eV": 0.02, "rev-vdW-DF2_prefactor_over_the_top_at_300_°C_per_s": "1.1e+13", "log10_rate_constant_per_s": {"rev-vdW-DF2": [13.0, 13.1, 13.1], "r²SCAN+rVV10": [13.0, 13.1, 13.1], "optB88-vdW": [12.9, 13.0, 13.1], "RPBE": [12.7, 12.8, 12.9], "range": [0.3, 0.3, 0.2], "range_without_RPBE": [0.1, 0.1, 0.0]}}, "backward": {"rev-vdW-DF2_zero_point_change_to_the_top_eV": -0.01, "rev-vdW-DF2_prefactor_over_the_top_at_300_°C_per_s": "9.2e+12", "log10_rate_constant_per_s": {"rev-vdW-DF2": [11.5, 11.8, 12.1], "r²SCAN+rVV10": [11.0, 11.5, 11.8], "optB88-vdW": [11.9, 12.2, 12.4], "RPBE": [10.8, 11.2, 11.5], "range": [1.1, 1.0, 0.9], "range_without_RPBE": [0.9, 0.7, 0.6]}}, "from_the_gas": {"about": "Of an ideal gas that is trapped at every collision, and then either leaves or takes this step, on 15 sites a nm².", "collisions_per_site_and_s_at_10_Pa": [6300.0, 5700.0, 5300.0], "log10_chance_per_collision": {"rev-vdW-DF2": [0.0, 0.0, 0.0], "r²SCAN+rVV10": [0.0, 0.0, 0.0], "optB88-vdW": [0.0, 0.0, 0.0], "RPBE": [-0.1, -0.5, -0.8], "range": [0.1, 0.5, 0.8], "range_without_RPBE": [0.0, 0.0, 0.0]}}}, "in_rev-vdW-DF2": {"apart": {"Al(C2H5)2Br*": "Al to 2 Al and 1 Sc; Br to 1 Sc", "Al(C2H5)2*": "Al to 2 Al and 1 Sc; C to 1 Sc; H to 1 Sc", "Br*": "Br to 2 Al and 1 Sc"}, "along_the_path": {"before": {"eV_against_the_top_on_the_structures_mesh": 0.0, "parting_Al1–Br2_Å": 3.02, "bonded": "Al to 2 Al and 1 Sc; Br to 1 Al and 1 Sc; C to 1 Sc; H to 1 Sc"}, "top": {"eV_against_the_top_on_the_structures_mesh": 0.0, "parting_Al1–Br2_Å": 3.02, "bonded": "Al to 2 Al and 1 Sc; Br to 1 Al and 1 Sc; C to 1 Sc; H to 1 Sc"}, "after": {"eV_against_the_top_on_the_structures_mesh": -0.12, "parting_Al1–Br2_Å": 4.39, "bonded": "Al to 2 Al and 1 Sc; Br to 2 Al and 1 Sc; C to 1 Sc; H to 1 Sc"}}, "at_the_top": {"bonds_to_the_slab_Å": {"Al1–Al(s)": [2.62, 3.08], "Al1–Sc(s)": [2.91], "Br2–Sc(s)": [2.77], "Br2–Al(s)": [2.78], "C10–Sc(s)": [2.8], "H11–Sc(s)": [2.26]}, "own_bonds_Å": {"Al1–Br2": 3.02, "Al1–C3": 1.99, "C3–C6": 1.53, "Al1–C10": 2.01, "C10–C13": 1.54}, "bader_charge_e": "not given, as its basins were doubtful", "work_function_eV": {"clean": 4.43, "with_it": 4.22}, "d_band_centre_of_the_bonded_atoms_when_clean_eV": 1.95, "largest_move_of_a_slab_atom_Å": 0.19, "wavenumbers_cm-1": "28 41 51 58 70 84 101 108 116 128 159 167 228 243 255 301 515 544 578 614 890 904 929 957 971 996 1156 1179 1203 1216 1339 1359 1371 1386 1425 1440 1441 1447 2721 2834 2895 2902 2917 2931 2941 2972 2977 2991", "structure_Å": "Al1 0.00 0.00 2.16; Br2 2.90 -0.84 2.20; C3 0.35 1.34 3.58; H4 -0.65 1.71 3.86; H5 0.72 0.78 4.46; C6 1.28 2.52 3.29; H7 2.29 2.19 3.00; H8 0.88 3.14 2.45; H9 1.38 3.20 4.15; C10 -1.18 -1.53 2.72; H11 -1.60 -2.25 1.98; H12 -0.47 -2.18 3.27; C13 -2.32 -1.07 3.64; H14 -1.94 -0.54 4.52; H15 -3.01 -0.39 3.12; H16 -2.92 -1.93 4.00; Sc(s) -1.30 -1.35 -0.07; Al(s) 1.51 -1.42 -0.13; Al(s) 0.14 1.20 -0.17; Sc(s) 4.43 -1.33 -0.06"}}, "notes": ["No barrier was sought between the gas and its adsorbed state.", "In rev-vdW-DF2, r²SCAN+rVV10 the top lies below the reactants or the products, so the barrier is only the rise to the higher of those."], "run_times": ["a search for a fragment's poses with the learned potential PET-MAD (80 atoms): 858 s on 16 vCPUs (Intel Xeon).", "a search for a step's saddles with the learned potential PET-MAD (80 atoms): 770 s on 16 vCPUs (Intel Xeon).", "rev-vdW-DF2 search for a saddle and its ends in our DFT code, with the learned potential PET-MAD choosing the steps, 2 runs (80 atoms): 96 to 997 s each on 16 vCPUs (AMD EPYC).", "rev-vdW-DF2 relaxation of a slab in our DFT code (64 atoms): 17 s on 16 vCPUs (AMD EPYC).", "rev-vdW-DF2 single point on a slab in our DFT code, with a search for lower electronic states, 3 runs (64 to 80 atoms): 14 to 232 s each on 16 vCPUs (AMD EPYC).", "r²SCAN+rVV10 single point on a slab in our DFT code, with a search for lower electronic states, 2 runs (64 to 80 atoms): 59 to 291 s each on 16 vCPUs (AMD EPYC, Intel Xeon).", "optB88-vdW single point on a slab in our DFT code, with a search for lower electronic states, 2 runs (64 to 80 atoms): 23 to 75 s each on 16 vCPUs (AMD EPYC, Intel Xeon).", "RPBE single point on a slab in our DFT code, with a search for lower electronic states, 2 runs (64 to 80 atoms): 12 to 21 s each on 16 vCPUs (AMD EPYC).", "searches for saddles and their ends with a learned potential, and not DFT (80 atoms): 20 s on one shared H100.", "rev-vdW-DF2 force constants of an adsorbate by finite differences in our DFT code, 3 runs (80 atoms): 289 to 1,200 s each on 16 vCPUs (AMD EPYC, Intel Xeon)."]}